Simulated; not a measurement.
{"formula": "ZrSi2", "space_group": "Cmcm", "property": "dilute substitutional solute", "of": {"solute": "C", "on_the_site_of": "Si"}, "method": {"name": "r²SCAN supercell, relaxed in a fixed cell and corrected for its strain", "program": "dft", "known_error": "In pure non-magnetic metals, plain r²SCAN missed 22 measured heats of solution by 0.13 eV on average and up to 0.5, 32 changes of volume by 0.6 Å³ and up to 3.8, with transition metals' the worst, and 18 bindings with a vacancy by 0.07 eV and up to 0.2, and all three heats at saturation were 0.3 to 0.7 eV too high; no compound was checked."}, "notes": ["One atom of C took the place of one of Si in a supercell of 54 atoms that repeats every 9.3 Å, and the atoms were relaxed in the fixed cell. Each of two unlike sites was calculated.", "No site between the atoms was calculated, and C usually prefers one in a metal. Each relaxation kept its starting symmetry, so a lower form with less would have been missed. Zero-point motion and the entropy of vibrations are left out.", "An element's sites are numbered in the order in which the structure lists them."], "structure": {"cell": {"a": 3.687, "b": 14.87, "c": 3.666}, "sites": [["Zr", "4c", 0, 0.1059, 0.25], ["Si", "4c", 0, 0.4483, 0.25], ["Si", "4c", 0, 0.7497, 0.25]], "relaxed_in": "r²SCAN", "starting_structure": "a measured one from the Crystallography Open Database"}, "values": {"replaces": "Si", "site": ["Si", "4c", 0, 0.4483, 0.25], "heat_of_solution_from_its_element_eV": 2.05, "chemical_potential_of_the_replaced_atom_for_that_heat_from_its_element_eV": -0.01, "heat_of_solution_at_saturation_eV": 2.64, "change_of_volume_Å3_per_solute_atom": -10.4}, "ground_state": {"method": "r²SCAN", "program": "dft", "energy_above_hull_meV_per_atom": 0, "magnetic_order": "none"}, "notes_on_the_results": {"notes": ["Its heat of solution on Si1 is 2.05 eV, counted from graphite (space group P6_3/mmc). That is for the growth of the host that favours the solute most, with a chemical potential, counted from the element at 0 K, of −0.01 eV for Si, in equilibrium with solid ZrSi from the Materials Project. It would be 3.70 eV on Si2. At saturation the heat on Si1 is 2.64 eV, with chemical potentials, counted from the elements at 0 K, of −0.59 eV for C and −0.01 eV for Si, in equilibrium with solid ZrSi from the Materials Project and solid SiC from the Materials Project. The higher that is, the less dissolves there. The other elements' sites weren't calculated, and may be cheaper.", "Relaxing moves the nearest atoms: 2 Si by 0.16 Å inwards on average; 4 Zr by 0.10 Å inwards on average. By the cell's stress and the host's bulk modulus, each atom of C would shrink the crystal by 10.4 Å³, or 62% of a mean atom's volume. For the fixed cell's strain, 0.03 eV has been taken off its energy there. For so large a misfit, larger cells changed the heats by up to 0.2 eV in our tests. No moment was put on the solute."]}, "run_times": {"this_property": ["Choice of a supercell: 2 s on 16 vCPUs (Intel Xeon).", "r²SCAN single point, 3 runs (6 atoms, 1,728 k-points): 17 to 21 s each on 4 vCPUs (AMD EPYC), summing to 55 s.", "r²SCAN single point, 4 runs (54 atoms): from 34 s (16 k-points, spin-polarised) to 1.9 min (192 k-points) on 16 vCPUs (AMD EPYC), summing to 4.3 min.", "r²SCAN relaxation in a fixed cell, 4 runs (54 atoms, 16 k-points): from 21 s (4 steps) to 29 s (5 steps) on 16 vCPUs (AMD EPYC), summing to 1.7 min.", "Together these used 1.7 vCPU-hours.", "Its runs, timed or not, include those on the perfect crystal, but not any shared ones behind its elements' energies and its competing phases."]}}